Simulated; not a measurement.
{"formula": "Cu2NiSiO5", "space_group": "C2/m", "property": "electronic permittivity and Born charges", "method": {"name": "HSE06 perturbation theory, with the ions held, on the structure from r²SCAN+U (U = 2.4 eV on Ni), in its magnetic order and averaged over that order's domains", "program": "dft", "known_error": "In our tests of HSE06 on 15 magnetic insulators, beside four in which it gave no value or didn't finish, the electronic permittivity was typically 6% from the measured one, and no crystal's mean error was much over 10%, except in two compounds of Eu, whose values were 20 and 51% too high."}, "notes": ["The indices and the reflectance, at normal incidence, hold well below the gap and above the vibrations, and the polarisability is by Clausius and Mossotti's relation. A single permittivity is a mean over directions, and the single index and the reflectance follow from the mean electronic permittivity. The principal indices are listed lowest first, and the birefringence is their spread.", "Tensors have x along a and y in the plane of a and b, and a Born tensor is that of the atom at its site's listed position, with a row for each direction of the field. An element's sites are numbered in the structure's order.", "The structure's stability wasn't tested in HSE06.", "The remaining notes are on the crystal's structure and ground state.", "r²SCAN binds monovalent Cu in oxides too weakly against divalent Cu and the metal, by about 0.1 eV for each Cu atom in our test against measurement. So it makes Cu₂O unstable against CuO and Cu, though the real one is stable.", "r²SCAN+U can choose the wrong magnetic order, or give one to a crystal that really has none."], "caution": "Some of these results are doubtful; see the notes after them.", "values": {"electronic_permittivity": 3.63, "refractive_index": 1.9, "principal_refractive_indices": [1.863, 1.904, 1.945], "birefringence": 0.082, "reflectance_below_the_gap": 0.097, "electronic_polarisability_Å3_per_formula_unit": 11.3, "electronic_permittivity_tensor": [[3.63, 0, -0.16], [0, 3.63, 0], [-0.16, 0, 3.62]], "born_charges_e": [{"site": "Cu1", "mean": 1.85, "tensor": [[1.48, 0.85, -0.55], [0.81, 2.03, 0.3], [-0.63, 0.28, 2.04]]}, {"site": "Cu2", "mean": 2.16, "tensor": [[2.24, 0, -0.12], [0, 1.87, 0], [-0.02, 0, 2.38]]}, {"site": "Ni", "mean": 2.09, "tensor": [[2.2, 0, 0.14], [0, 2.26, 0], [0.25, 0, 1.8]]}, {"site": "Si", "mean": 3.25, "tensor": [[3.44, 0, -0.11], [0, 3.41, 0], [-0.29, 0, 2.89]]}, {"site": "O1", "mean": -1.89, "tensor": [[-1.74, 0, 0.18], [0, -1.64, 0], [0.06, 0, -2.29]]}, {"site": "O2", "mean": -1.74, "tensor": [[-1.91, 0, -0.05], [0, -1.87, 0], [-0.06, 0, -1.45]]}, {"site": "O3", "mean": -1.84, "tensor": [[-2.45, 0, 0.32], [0, -1.75, 0], [0.34, 0, -1.32]]}, {"site": "O4", "mean": -1.93, "tensor": [[-1.63, 0.06, 0.09], [0.11, -2.15, -0.43], [0.17, -0.55, -2.02]]}]}, "structure": {"cell": {"a": 9.343, "b": 6.249, "c": 7.91, "beta": 118.78}, "sites": [["Cu", "4e", 0.25, 0.25, 0], ["Cu", "4i", 0.1122, 0, 0.1997], ["Ni", "4h", 0, 0.2624, 0.5], ["Si", "4i", 0.2719, 0, 0.648], ["O", "4i", 0.1048, 0, 0.4335], ["O", "4i", 0.1288, 0, 0.9702], ["O", "4i", 0.4353, 0, 0.6276], ["O", "8j", 0.2433, 0.2174, 0.7447]], "relaxed_in": "r²SCAN+U (U = 2.4 eV on Ni)", "starting_structure": "a calculated one from the Open Quantum Materials Database"}, "ground_state": {"method": "r²SCAN+U", "program": "dft", "energy_above_hull_meV_per_atom": 42, "magnetic_order": "antiferromagnetic"}, "notes_on_the_results": {"notes": ["Where the gap without exact exchange is narrow or closed, as it is here, HSE06's electronic permittivity can be far off.", "The remaining notes are on the crystal's structure and ground state.", "In its magnetic order, a distortion shifts atoms by up to 0.02 Å, which is averaged out in the structure that is given.", "The crystal has moments on Cu, which has no U, and in our tests on such compounds the gap in r²SCAN+U was typically a third of HSE06's."]}, "run_times": {"this_property": ["HSE06 single point (36 atoms, 24 k-points, spin-polarised): 2.2 min on 16 vCPUs (AMD EPYC).", "HSE06 DFPT permittivity and Born charges with their ground state (36 atoms, 24 k-points, spin-polarised): 83 min on 32 vCPUs (AMD EPYC).", "Together these used 45 vCPU-hours."]}}